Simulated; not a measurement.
{"series": "Ions by the loss of Cl from SiHClIₙ, in the gas", "what_changes": "the number of I ligands, n", "about": "These values are gathered from the members' own records, and the series may have further members that aren't given here. A pair of members is compared in the methods that have both. The methods disagree on it if two put it in opposite orders, each by more than any stated margin, and it's otherwise too close to tell if one is within that margin. Signs are counted likewise. A percentage is null where the mean size is within the margin. Agreement between methods doesn't show that they're right.", "quantities": [{"quantity": "the threshold at 0 K of dissociative attachment, with the electron on what is lost, in eV", "methods_and_checks": ["A threshold is the least energy that an electron has to bring for the parts at rest, with no barrier or resonance calculated, and a negative one means that the step gives out energy. Single points in PySCF, in a triple-zeta basis with diffuse functions (quadruple zeta for CCSD(T)), on ωB97X-D3(BJ) structures, with a shared spin–orbit shift and, unless the value is vertical, zero-point energy. A member may never have been made. Each ion has the lowest form that any start reached. Other isomers weren't searched for, and may lie lower. Thresholds of attachment aren't checked against measurements."], "members": [{"member": "e⁻ + SiHCl → SiH + Cl⁻", "ωB97M-V": 0.92, "PBE0-D3(BJ)": 0.87, "r²SCAN-D4": 0.84, "B2GP-PLYP-D3(BJ)": 0.84, "CCSD(T)": 0.86}, {"member": "e⁻ + SiHClI → SiHI + Cl⁻", "ωB97M-V": -0.35, "PBE0-D3(BJ)": -0.04, "r²SCAN-D4": 0.05, "B2GP-PLYP-D3(BJ)": -0.18, "CCSD(T)": -0.28}, {"member": "e⁻ + SiHClI2 → SiHI2 + Cl⁻", "ωB97M-V": 0.94, "PBE0-D3(BJ)": 0.84, "r²SCAN-D4": 0.76, "B2GP-PLYP-D3(BJ)": 0.88, "CCSD(T)": 0.92}], "agreement": {"margin": 0.05, "all methods": {"on_each_member's_sign": {"agree": 2, "disagree": 0, "too_close_to_tell": 1}, "on_each_pair's_order": {"agree": 2, "disagree": 1}}, "PBE0-D3(BJ) against ωB97M-V": {"on_each_member's_sign": {"agree": 2, "disagree": 0, "too_close_to_tell": 1}, "on_each_pair's_order": {"agree": 2, "disagree": 0, "too_close_to_tell": 1}, "mean_difference": 0.0533, "mean_absolute_difference_as_percent_of_the_mean_size": 20.8, "mean_absolute_difference_in_changes_between_members_as_percent_of_their_mean_size": 31.8}, "r²SCAN-D4 against ωB97M-V": {"on_each_member's_sign": {"agree": 2, "disagree": 0, "too_close_to_tell": 1}, "on_each_pair's_order": {"agree": 2, "disagree": 0, "too_close_to_tell": 1}, "mean_difference": 0.0467, "mean_absolute_difference_as_percent_of_the_mean_size": 29.9, "mean_absolute_difference_in_changes_between_members_as_percent_of_their_mean_size": 45.0}, "B2GP-PLYP-D3(BJ) against ωB97M-V": {"on_each_member's_sign": {"agree": 3, "disagree": 0}, "on_each_pair's_order": {"agree": 2, "disagree": 0, "too_close_to_tell": 1}, "mean_difference": 0.01, "mean_absolute_difference_as_percent_of_the_mean_size": 14.0, "mean_absolute_difference_in_changes_between_members_as_percent_of_their_mean_size": 19.4}, "CCSD(T) against ωB97M-V": {"on_each_member's_sign": {"agree": 3, "disagree": 0}, "on_each_pair's_order": {"agree": 2, "disagree": 0, "too_close_to_tell": 1}, "mean_difference": -0.00333, "mean_absolute_difference_as_percent_of_the_mean_size": 6.8, "mean_absolute_difference_in_changes_between_members_as_percent_of_their_mean_size": 10.1}}}, {"quantity": "the threshold at 0 K of dissociative ionisation, in eV", "methods_and_checks": ["A threshold is the least energy that an electron has to bring for the parts at rest, with no barrier or resonance calculated, and a negative one means that the step gives out energy. Single points in PySCF, in a triple-zeta basis with diffuse functions (quadruple zeta for CCSD(T)), on ωB97X-D3(BJ) structures, with a shared spin–orbit shift and, unless the value is vertical, zero-point energy. A member may never have been made. Each ion has the lowest form that any start reached. Other isomers weren't searched for, and may lie lower. The check that follows covers only the members that are marked as within it. On 16 measured thresholds of dissociative ionisation (of halomethanes, three hydrides and three carbonyls), ωB97M-V is off by a mean of 0.25 eV (2.1%), which passes the limit of 3% that was set beforehand, as do its trends."], "members": [{"member": "e⁻ + SiHCl → SiH⁺ + Cl + 2 e⁻", "ωB97M-V": 12.24, "PBE0-D3(BJ)": 12.46, "r²SCAN-D4": 12.61, "B2GP-PLYP-D3(BJ)": 12.22, "CCSD(T)": 12.3}, {"member": "e⁻ + SiHClI → SiHI⁺ + Cl + 2 e⁻", "ωB97M-V": 12.04, "PBE0-D3(BJ)": 12.12, "r²SCAN-D4": 12.16, "B2GP-PLYP-D3(BJ)": 11.97, "CCSD(T)": 12.02}, {"member": "e⁻ + SiHClI2 → SiHI2⁺ + Cl + 2 e⁻", "ωB97M-V": 11.87, "PBE0-D3(BJ)": 11.81, "r²SCAN-D4": 11.81, "B2GP-PLYP-D3(BJ)": 11.71, "CCSD(T)": 11.78}], "agreement": {"margin": 0.05, "all methods": {"on_each_member's_sign": {"agree": 3, "disagree": 0}, "on_each_pair's_order": {"agree": 3, "disagree": 0}}, "PBE0-D3(BJ) against ωB97M-V": {"on_each_member's_sign": {"agree": 3, "disagree": 0}, "on_each_pair's_order": {"agree": 3, "disagree": 0}, "mean_difference": 0.08, "mean_absolute_difference_as_percent_of_the_mean_size": 1.0, "mean_absolute_difference_in_changes_between_members_as_percent_of_their_mean_size": 75.7}, "r²SCAN-D4 against ωB97M-V": {"on_each_member's_sign": {"agree": 3, "disagree": 0}, "on_each_pair's_order": {"agree": 3, "disagree": 0}, "mean_difference": 0.143, "mean_absolute_difference_as_percent_of_the_mean_size": 1.5, "mean_absolute_difference_in_changes_between_members_as_percent_of_their_mean_size": 116.2}, "B2GP-PLYP-D3(BJ) against ωB97M-V": {"on_each_member's_sign": {"agree": 3, "disagree": 0}, "on_each_pair's_order": {"agree": 3, "disagree": 0}, "mean_difference": -0.0833, "mean_absolute_difference_as_percent_of_the_mean_size": 0.7, "mean_absolute_difference_in_changes_between_members_as_percent_of_their_mean_size": 37.8}, "CCSD(T) against ωB97M-V": {"on_each_member's_sign": {"agree": 3, "disagree": 0}, "on_each_pair's_order": {"agree": 3, "disagree": 0}, "mean_difference": -0.0167, "mean_absolute_difference_as_percent_of_the_mean_size": 0.5, "mean_absolute_difference_in_changes_between_members_as_percent_of_their_mean_size": 40.5}}}, {"quantity": "the threshold at 0 K of dissociative attachment, with the electron on what remains, in eV", "methods_and_checks": ["A threshold is the least energy that an electron has to bring for the parts at rest, with no barrier or resonance calculated, and a negative one means that the step gives out energy. Single points in PySCF, in a triple-zeta basis with diffuse functions (quadruple zeta for CCSD(T)), on ωB97X-D3(BJ) structures, with a shared spin–orbit shift and, unless the value is vertical, zero-point energy. A member may never have been made. Each ion has the lowest form that any start reached. Other isomers weren't searched for, and may lie lower. Thresholds of attachment aren't checked against measurements."], "members": [{"member": "e⁻ + SiHCl → SiH⁻ + Cl", "ωB97M-V": 3.38, "PBE0-D3(BJ)": 3.04, "r²SCAN-D4": 2.94, "B2GP-PLYP-D3(BJ)": 3.21, "CCSD(T)": 3.13}, {"member": "e⁻ + SiHClI → SiHI⁻ + Cl", "ωB97M-V": 1.83, "PBE0-D3(BJ)": 1.88, "r²SCAN-D4": 1.94, "B2GP-PLYP-D3(BJ)": 1.89, "CCSD(T)": 1.77}, {"member": "e⁻ + SiHClI2 → SiHI2⁻ + Cl", "ωB97M-V": 1.65, "PBE0-D3(BJ)": 1.69, "r²SCAN-D4": 1.75, "B2GP-PLYP-D3(BJ)": 1.7, "CCSD(T)": 1.64}], "agreement": {"margin": 0.05, "all methods": {"on_each_member's_sign": {"agree": 3, "disagree": 0}, "on_each_pair's_order": {"agree": 3, "disagree": 0}}, "PBE0-D3(BJ) against ωB97M-V": {"on_each_member's_sign": {"agree": 3, "disagree": 0}, "on_each_pair's_order": {"agree": 3, "disagree": 0}, "mean_difference": -0.0833, "mean_absolute_difference_as_percent_of_the_mean_size": 6.3, "mean_absolute_difference_in_changes_between_members_as_percent_of_their_mean_size": 22.5}, "r²SCAN-D4 against ωB97M-V": {"on_each_member's_sign": {"agree": 3, "disagree": 0}, "on_each_pair's_order": {"agree": 3, "disagree": 0}, "mean_difference": -0.0767, "mean_absolute_difference_as_percent_of_the_mean_size": 9.5, "mean_absolute_difference_in_changes_between_members_as_percent_of_their_mean_size": 31.8}, "B2GP-PLYP-D3(BJ) against ωB97M-V": {"on_each_member's_sign": {"agree": 3, "disagree": 0}, "on_each_pair's_order": {"agree": 3, "disagree": 0}, "mean_difference": -0.02, "mean_absolute_difference_as_percent_of_the_mean_size": 4.1, "mean_absolute_difference_in_changes_between_members_as_percent_of_their_mean_size": 13.3}, "CCSD(T) against ωB97M-V": {"on_each_member's_sign": {"agree": 3, "disagree": 0}, "on_each_pair's_order": {"agree": 3, "disagree": 0}, "mean_difference": -0.107, "mean_absolute_difference_as_percent_of_the_mean_size": 4.7, "mean_absolute_difference_in_changes_between_members_as_percent_of_their_mean_size": 13.9}}}]}